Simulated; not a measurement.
{"property": "capture of carriers at a defect's level", "host": "SiGe, ordered as zinc blende (the real alloy is random)", "formula": "SiGe", "space_group": "F-43m", "defect": "Cr on a site of Si", "symbol": "Cr_Si", "level": "(0/-1)", "series": ["Capture at the levels of Cr_Si in SiGe, ordered as zinc blende (the real alloy is random)", "Capture at the (0/-1) level of Cr_Si in SiGe, ordered as zinc blende (the real alloy is random), alone and with a neighbouring defect", "Capture at the (0/-1) level of defects on a site of Si in SiGe, ordered as zinc blende (the real alloy is random)", "Capture at the (0/-1) level of Cr on a group-IV site, in several hosts"], "method": "Every value is calculated by DFT, and not measured, in our plane-wave PAW DFT code. Each is under its method's name: the screened hybrid HSE06; DD-r²SCAN, which is r²SCAN with a share of 1/ε∞ = 0.081 of unscreened exact exchange; the middle-range hybrid HISS; or plain r²SCAN, whose gap is too narrow. The cell has 216 sites, on r²SCAN's lattice, with a shifted 2×2×2 k-mesh and smooth cutoffs centred on 390 eV (HSE06 and HISS) and 480 eV (DD-r²SCAN and r²SCAN). The defect's runs and the band edges take large frozen cores for Ge. Each charge's start came from a search of many sites, shapes and spins in r²SCAN and HSE06. HSE06 relaxed those starts. To find two states that a downhill path joins, one charge's structure is then given the other charge and relaxed. Each method relaxed both states at those spins, and followed each along the line through the minima, with closed shells kept unpolarised. Lower electronic states were searched for at both minima's structures, and not at the other points. The points take a looser SCF tolerance than the default, which moved a test's energy by under 0.2 meV. Where the carrier leaves its orbital on the defect, the difference of the two curves is extended as a straight line. Levels have Kumagai and Oba's correction (Phys. Rev. B 89, 195205), and count from that method's own band edges. Cross-sections follow Alkauskas, Yan and Van de Walle (Phys. Rev. B 90, 075202), on each method's anharmonic curves. All take HSE06's electron–phonon coupling with the bands within 26 meV of the edge, uncorrected for the cell's charge, and a point charge's Sommerfeld factor at HSE06's harmonic mean mass. That analysis is by our own code. There is no spin–orbit coupling, dispersion term, vibrational entropy or narrowing of the gap by vibrations.", "lab_check": {"result": "This kind missed most of the marks that were set before it was compared with measurements. Only its levels passed. The figures are HSE06's, mostly for Si, Ge and GaN, and no gate oxide or silicon nitride was checked.", "levels": "Passed in HSE06 and DD-r²SCAN, and missed in the other two. 55 of 57 were found, and missed by 0.13 eV on average (10% of the gap), and by up to 0.67. DD-r²SCAN's missed by 0.13, HISS's by 0.18 and r²SCAN's by 0.28. Differences within a host missed by 0.14 eV, which is 90% of their mean size, though those over 0.2 eV had the right sign in 93% of pairs. The only three in oxides (Ga₂O₃ and ZnO) were all about 0.4 eV too shallow (34 to 71% of their depth). HSE06's gaps of GaN and AlN are 8% too narrow, and the other hybrids' 5 to 16% too wide. Oxides' gaps may be further off.", "relaxation_energies": "Missed. 20 were too large by 0.17 eV on average (53% of the measured mean), as an offset and not a factor, and the other hybrids' were larger still. In GaN about 0.07 eV of that comes from how the measured ones are defined. Changes within a host were good to 28%, and those over 0.1 eV had the right sign in 96% of pairs. Ten phonon energies were 37% too low, largely as they leave out the ions beyond the cell.", "light": "Missed. All 16 energies were too low, by 0.45 eV on average (17%; DD-r²SCAN's missed by 12% and HISS's by 11%) and by up to 1.3 in ZnO, though changes over 0.2 eV within a host all had the right sign. Ten widths in GaN were within 11% on average, but their order was unreliable.", "cross_sections": "Missed badly. 30 of 44 got a value. The 16 that release under three times their relaxation energy were off by a median factor of 10, and by up to 10⁵. The other 14 were off by a median factor of about 6,000, and by up to 10¹⁰ or more, nearly all too low, as were all 7 at attractive centres.", "barriers": "Missed. The cross-sections' own had a value for only 11, which missed by 0.02 eV on average, or as much as their size. Of the 16 classical barriers on the curves, 8 were under 0.1 eV, and the rest were 0.12 to 2.3 eV. So a high barrier or a small cross-section here doesn't show that the real capture is slow."}, "known_error": "A random sample, of 69 levels of 25 defects, was repeated in HSE06 in a cell about twice as large, at one k-point. In gaps over 2 eV the levels moved by 0.3% of the gap on average, the relaxation energies by 1.5% of their mean and the barriers by 5% of theirs. In narrower gaps those were 1.3%, 7% and 27%, the last mostly in a few cases. Cross-sections typically moved under twofold, but at worst by over 10⁵ (in Ge). By the later, fuller set of those repeats, about one in nine distances between the minima, and one in seven Huang–Rhys factors, moved by 10% or more. Searching 26 crossings in all coordinates changed their barriers by about 20% of their mean, and lowered 5 by over 0.1 eV. In a small cell, VASP's HSE06 repeated 172 sums of the two relaxation energies to 0.3% of their mean in the wider gaps, and to 0.5% in the narrower. In one more it ended in another electronic state, and was 55% higher. A barrier that rests on an extended curve is rough. Searching 47 defects again, with three times the random moves, found a state that was over 0.1 eV lower at 5 of their 154 stable charges (3%), all in oxides.", "definitions": "Q is the mass-weighted distance along the straight line from the higher charge's minimum (x = 0) to the lower's (x = 1). A charge's relaxation energy is its energy at the other's structure above its own minimum. Its phonon energy is from the cell's curvature along Q about that minimum, and its Huang–Rhys factor counts the phonons in its relaxation. A barrier on the curves is the least classical energy at which the two states meet, with the carrier at its band's edge. Tunnelling or a crossing off the line can make a real activation energy far lower, and a repulsive centre's field adds to it. Marcus's is (released − λ)²/4λ, for the mean relaxation energy λ, where the two are within twofold. A capture is inverted if it releases more than the final charge's relaxation energy. Light's energies are vertical ones, between the level and that band's edge. They're given where they lie in the gap and both charges keep the carrier on the defect, and don't show that it glows. A width is at half height, for a Gaussian. It takes one vibration along the line for all those in the cell, and so is narrower than they would give wherever soft and stiff ones both take part. A cross-section is for direct capture by many phonons alone, into one final structure, and is the coefficient over √(3kT/m), with the density-of-states mass. It leaves out capture through excited or hydrogen-like states, other vibrations, Auger capture and light, so a real one can be far larger. The carrier is taken to be in its band, though many oxides trap holes by themselves. A host's atom between the sites, with an empty site beside it, has sometimes just swung aside by about 1 Å, with its bonds whole. A small v is a vacancy.", "notes_with_values_in_HSE06_unless_they_name_another_method": ["Some of these results are doubtful; see the notes after them."], "band_gap_eV": {"HSE06": 1.09, "DD-r²SCAN": 1.1, "HISS": 1.35, "r²SCAN": 0.77}, "level_above_valence_band_eV": {"HSE06": 0.64, "DD-r²SCAN": 0.68, "HISS": 0.76, "r²SCAN": 0.58}, "distance_between_the_minima_u½Å": {"HSE06": 2.91, "DD-r²SCAN": 2.63, "HISS": 2.61, "r²SCAN": 2.54}, "longest_move_of_an_atom_Å": {"HSE06": 0.17, "DD-r²SCAN": 0.15, "HISS": 0.14, "r²SCAN": 0.14}, "states": [{"charge": 0, "net_spin_μB": 2, "structure_in_HSE06": "One Cr lies on a 4-fold site of Si, with 4 Ge at 2.48 Å.", "relaxation_energy_eV": {"HSE06": 0.14, "DD-r²SCAN": 0.13, "HISS": 0.14, "r²SCAN": 0.12}, "phonon_energy_meV": {"HSE06": 12, "DD-r²SCAN": 13, "HISS": 14, "r²SCAN": 13}, "Huang_Rhys_factor": {"HSE06": 12.0, "DD-r²SCAN": 10.0, "HISS": 11.0, "r²SCAN": 9.5}}, {"charge": -1, "net_spin_μB": 3, "structure_in_HSE06": "One Cr lies on a 4-fold site of Si, with 4 Ge at 2.44 to 2.48 Å.", "relaxation_energy_eV": {"HSE06": 0.13, "DD-r²SCAN": 0.12, "HISS": 0.13, "r²SCAN": 0.06}, "phonon_energy_meV": {"HSE06": 11, "DD-r²SCAN": 12, "HISS": 13, "r²SCAN": 12}, "Huang_Rhys_factor": {"HSE06": 11.0, "DD-r²SCAN": 9.7, "HISS": 10.0, "r²SCAN": 5.2}}], "electron_capture": {"reaction": "Cr_Si(0) + e⁻ → Cr_Si(-1)", "centre": "neutral", "energy_released_eV": {"HSE06": 0.46, "DD-r²SCAN": 0.42, "HISS": 0.59, "r²SCAN": 0.2}, "barrier_rests_on_an_extended_curve_in": "HSE06, DD-r²SCAN, HISS and r²SCAN", "barrier_on_the_curves_eV": {"HSE06": 0.26, "DD-r²SCAN": 0.23, "HISS": 0.46, "r²SCAN": 0.02}, "Marcus's_barrier_eV": {"HSE06": 0.19, "DD-r²SCAN": 0.18, "HISS": 0.37, "r²SCAN": 0.03}, "emitted_light_eV": {"HSE06": 0.33, "DD-r²SCAN": 0.3, "HISS": 0.46, "r²SCAN": 0.14}, "its_width_at_0_K_eV": {"HSE06": 0.09, "DD-r²SCAN": 0.08, "HISS": 0.09}, "absorbed_light_that_frees_the_carrier_eV": {"HSE06": 0.6, "DD-r²SCAN": 0.55, "HISS": 0.73, "r²SCAN": 0.32}, "doubts_on_the_cross_section": "In HSE06 the capture releases over three times its relaxation energy, where one vibration gives far too little, and other routes usually take over.", "direct_multiphonon_cross_section_at_300_K_cm²": {"HSE06": 5.5e-19, "DD-r²SCAN": 1.1e-18, "HISS": 1e-21, "r²SCAN": 5.8e-16}, "its_range_among_the_hybrids_in_decades": 3.0, "in_HSE06": {"coupling_eV_per_u½Å": 0.003, "coupling_taken_at": "Cr_Si(-1)", "Sommerfeld_factor_at_300_K": 1.0, "coefficient_at_300_K_cm³_per_s": 1.1e-11, "cross_section_cm²": {"150 K": 3.6e-21, "450 K": 5.3e-18}, "its_activation_energy_near_300_K_eV": 0.16}}, "hole_capture": {"reaction": "Cr_Si(-1) + h⁺ → Cr_Si(0)", "centre": "attractive", "energy_released_eV": {"HSE06": 0.64, "DD-r²SCAN": 0.68, "HISS": 0.76, "r²SCAN": 0.58}, "barrier_rests_on_an_extended_curve_in": "HSE06, DD-r²SCAN, HISS and r²SCAN", "barrier_on_the_curves_eV": {"HSE06": 0.45, "DD-r²SCAN": 0.76, "HISS": 0.82, "r²SCAN": 0.56}, "Marcus's_barrier_eV": {"HSE06": 0.46, "DD-r²SCAN": 0.62, "HISS": 0.7, "r²SCAN": 0.65}, "emitted_light_eV": {"HSE06": 0.49, "DD-r²SCAN": 0.55, "HISS": 0.62, "r²SCAN": 0.46}, "its_width_at_0_K_eV": {"HSE06": 0.1, "DD-r²SCAN": 0.1, "HISS": 0.1, "r²SCAN": 0.09}, "absorbed_light_that_frees_the_carrier_eV": {"HSE06": 0.76, "DD-r²SCAN": 0.8, "HISS": 0.89, "r²SCAN": 0.64}, "doubts_on_the_cross_section": "In HSE06 the capture releases over three times its relaxation energy, where one vibration gives far too little, and other routes usually take over. An attractive centre often captures much faster through its hydrogen-like states.", "direct_multiphonon_cross_section_at_300_K_cm²": {"HSE06": 8.8e-20, "DD-r²SCAN": 3.4e-23, "HISS": 4.5e-24, "r²SCAN": 8.8e-21}, "its_range_among_the_hybrids_in_decades": 4.3, "in_HSE06": {"coupling_eV_per_u½Å": 0.011, "coupling_taken_at": "Cr_Si(0)", "Sommerfeld_factor_at_300_K": 5.4, "coefficient_at_300_K_cm³_per_s": 1.5e-12, "cross_section_cm²": {"150 K": 1.7e-23, "450 K": 4.4e-18}, "its_activation_energy_near_300_K_eV": 0.28}}, "agreement_between_methods": {"the_level_lies": {"in the gap's upper half": "HSE06, DD-r²SCAN, HISS and r²SCAN"}, "the_lower_barrier_on_the_curves_is": {"the electron's": "HSE06, DD-r²SCAN, HISS and r²SCAN"}, "the_electron's_capture_is": {"inverted": "HSE06, DD-r²SCAN, HISS and r²SCAN"}, "the_hole's_capture_is": {"inverted": "HSE06, DD-r²SCAN, HISS and r²SCAN"}, "range_of_λ_among_the_hybrids_as_percent_of_its_mean": 11}, "atoms_in_HSE06": {"orbital_that_takes_the_carrier": "By Löwdin's projections at x = 0.5 and one k-point, which can make like atoms differ, it has 22% on Cr1 (mostly d), 20% on Ge3 (mostly p) and 20% on Ge4 (mostly p), and 8% on the half of the atoms that is furthest from the defect.", "bonds_and_near_distances_that_change_most_Å_from_0_to_-1": ["Ge3–Si1 2.391 → 2.342", "Si2–Ge4 2.392 → 2.343", "Ge3–Cr1 2.478 → 2.444", "Ge4–Cr1 2.478 → 2.444", "Si1–Ge5 2.401 → 2.371", "Si2–Ge6 2.401 → 2.371"], "columns": "atom | place at x = 0, in Å from the defect's middle | move to x = 1, in Å | moments at x = 0 and 1, in μB", "nearest_atoms": ["Cr1 | 0.00 0.00 0.00 | 0.00 -0.17 0.00 | 3.32 3.44", "Ge1 | -1.43 1.43 1.43 | 0.06 -0.05 -0.07 | -0.14 -0.08", "Ge2 | 1.43 1.43 -1.43 | -0.06 -0.05 0.07 | -0.14 -0.08", "Ge3 | 1.43 -1.43 1.43 | 0.08 0.07 0.08 | -0.14 -0.01", "Ge4 | -1.43 -1.43 -1.43 | -0.08 0.07 -0.08 | -0.14 -0.01", "Si1 | 2.79 0.00 2.79 | 0.07 0.00 0.07 | -0.02 0.01", "Si2 | -2.79 0.00 -2.79 | -0.07 0.00 -0.07 | -0.02 0.01", "Ge5 | 4.17 -1.39 4.17 | 0.05 0.00 0.05 | -0.02 0.01", "Ge6 | -4.17 -1.39 -4.17 | -0.05 0.00 -0.05 | -0.02 0.01"]}, "curves_in_HSE06": {"columns": "x | Q in u½Å | the cell's energy in eV above its own minimum, of Cr_Si(0) | of Cr_Si(-1). Brackets mark a point that the curve leaves out, as one charge's electrons are changing their state there or before it, and a dash one that wasn't obtained.", "points": ["-4.02 | -11.71 | 2.562 | –", "-2.93 | -8.52 | 1.389 | –", "-1.94 | -5.66 | 0.609 | –", "-0.98 | -2.85 | 0.149 | (0.259)", "0.00 | 0.00 | 0.000 | 0.129", "0.25 | 0.73 | 0.009 | 0.073", "0.50 | 1.46 | 0.037 | 0.033", "0.75 | 2.18 | 0.082 | 0.008", "1.00 | 2.91 | 0.143 | 0.000", "2.04 | 5.94 | (0.558) | 0.149", "3.06 | 8.91 | (1.186) | 0.623", "4.02 | 11.72 | (2.019) | 1.425", "4.98 | 14.51 | – | 2.619"]}, "host_crystal": {"primitive_cell_Å": ["2.7734 -2.7734 0.0000", "-2.7734 0.0000 -2.7734", "2.7734 2.7734 0.0000"], "supercell_matrix": [[3, 6, 3], [3, 0, 3], [3, 0, -3]], "nearest_image_Å": 16.6, "means_over_directions_in_HSE06": {"optical_permittivity": 12.37, "static_permittivity": 12.4}, "masses_of_one_band_and_valley_in_HSE06": {"electron": {"density_of_states": 0.33, "harmonic_mean": 0.26}, "hole": {"density_of_states": 0.46, "harmonic_mean": 0.16}}}, "notes_on_the_results": {"notes_with_values_in_HSE06_unless_they_name_another_method": ["Cr_Si(0) has opposed moments, and may be a broken-symmetry stand-in for its true spin state.", "In r²SCAN the carrier changes its orbital on the defect between the minima. The curves keep to one orbital, so barriers beyond that change are less sure."]}, "run_times": ["HSE06 relaxation and search for lower electronic states in our DFT code, 2 runs (216 atoms): 41 to 68 s each on one H200.", "HSE06 relaxation and search for lower electronic states in our DFT code (216 atoms): 52 s on one H100.", "HSE06 in our DFT code: both charges' relaxations, the points of both curves, and the searches for lower electronic states (216 atoms): 671 s on one H100.", "HSE06 relaxation of the perfect supercell, and band edges in the primitive cell, in our DFT code (216 atoms): 18 s on one H200.", "HSE06 electron–phonon couplings with the band edges in our DFT code (216 atoms): 492 s on one H100.", "DD-r²SCAN in our DFT code: both charges' relaxations, the points of both curves, and the searches for lower electronic states (216 atoms): 980 s on one H100.", "DD-r²SCAN relaxation of the perfect supercell, and band edges in the primitive cell, in our DFT code (216 atoms): 28 s on one H100.", "HISS in our DFT code: both charges' relaxations, the points of both curves, and the searches for lower electronic states (216 atoms): 792 s on one H100.", "HISS relaxation of the perfect supercell, and band edges in the primitive cell, in our DFT code (216 atoms): 36 s on one H200.", "r²SCAN in our DFT code: both charges' relaxations, the points of both curves, and the searches for lower electronic states (216 atoms): 4,912 s on 32 vCPUs (AMD EPYC).", "r²SCAN relaxation of the perfect supercell, and band edges in the primitive cell, in our DFT code (216 atoms): 160 s on 32 vCPUs (Intel Xeon)."]}